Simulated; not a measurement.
{"formula": "Y2Cu3Zn", "space_group": "Cm", "property": "relaxed structure and formation energy", "method": {"name": "r²SCAN", "program": "dft", "known_error": "On alloys and other crystals with few anions or none in our tests, it missed measured formation enthalpies by 0.05 eV per atom and volumes by 1.5% on average. Its competing phases and elements may have used any of our builds. Put on one zero, their energies agreed within 0.13 meV per atom in nine of ten, but about one magnetic run in fifty ended in another state."}, "notes": ["A learned potential took the relaxation's first steps, and DFT finished it. No distortion of lower symmetry was looked for, except any that an order of spins or orbitals brings, so the crystal may be unstable against one.", "The hull is built from a list of measured and predicted phases of these elements, in the same method. Most of those were relaxed by a learned potential and then loosely by DFT, which in a few left the potential's cell as it was.", "In our tests the cohesive energies of 22 transition metals missed by 0.4 eV per atom on average, and a compound carries its elements' errors in proportion.", "The states at the Fermi level are averaged over about 0.1 eV.", "A label such as Y1 counts that element's sites, in the structure's order.", "The formation energy is relative to hcp Y (ferromagnetic in r²SCAN, unlike the real metal; the moments lower that metal by about 40 meV per Y atom), fcc Cu and hcp Zn.", "Our list of phases has no other structure of this formula, so none was compared."], "structure": {"cell": {"a": 9.697, "b": 4.311, "c": 6.885, "beta": 131.18}, "sites": [["Y", "2a", 0, 0, 0], ["Y", "2a", 0.0959, 0, 0.5932], ["Cu", "2a", 0.3786, 0, 0.1857], ["Cu", "2a", 0.3875, 0, 0.5813], ["Cu", "2a", 0.7078, 0, 0.0087], ["Zn", "2a", 0.7166, 0, 0.4031]], "relaxed_in": "r²SCAN", "before_relaxation": {"source": "a calculated one from the Alexandria database", "space_group": "Cm", "cell": {"a": 9.905, "b": 4.334, "c": 6.906, "beta": 131.4}, "sites": [["Y", "2a", 0, 0, 0], ["Y", "2a", 0.0919, 0, 0.5919], ["Cu", "2a", 0.3779, 0, 0.1821], ["Cu", "2a", 0.3844, 0, 0.5835], ["Cu", "2a", 0.7078, 0, 0.006], ["Zn", "2a", 0.7139, 0, 0.4048]]}}, "values": {"formation_energy_eV_per_atom": -0.29, "energy_above_hull_meV_per_atom": 6, "cohesive_energy_eV_per_atom": 3.86, "band_gap_eV": 0.0, "states_at_fermi_level_per_eV_per_atom": 0.64, "unenhanced_sommerfeld_coefficient_mJ_per_K2_per_mol_of_atoms": 1.5, "density_g_per_cm3": 6.65, "volume_Å3_per_atom": 18.05, "magnetic_order": "none", "dimensions_of_bonding": 3, "is_polar": true, "nearest_neighbours_Å": {"Cu–Cu": 2.49, "Cu–Zn": 2.49, "Y–Cu": 2.87}, "neighbours": {"Y1": "9 Cu at 2.87 to 3.21 Å, 3 Zn (2 at 3.01 and 1 at 3.09 Å) and 4 Y (1 at 3.48, 1 at 3.54 and 2 at 3.66 Å)", "Y2": "9 Cu at 2.88 to 3.23 Å, 3 Zn (1 at 2.98 and 2 at 3.12 Å) and 4 Y (1 at 3.48, 1 at 3.54 and 2 at 3.66 Å)", "Cu1": "3 Cu (2 at 2.49 and 1 at 2.67 Å), 1 Zn at 2.55 Å and 6 Y at 2.99 to 3.11 Å", "Cu2": "2 Zn at 2.49 Å, 2 Cu at 2.50 and 2.67 Å and 6 Y at 2.88 to 3.21 Å", "Cu3": "3 Cu (2 at 2.49 and 1 at 2.50 Å), 1 Zn at 2.66 Å and 6 Y at 2.87 to 3.23 Å", "Zn": "4 Cu (2 at 2.49, 1 at 2.55 and 1 at 2.66 Å) and 6 Y at 2.98 to 3.12 Å"}, "lowest_mixture_of_other_formulas": [{"formula": "YCu2", "space_group": "Imma", "share_of_atoms": 0.75, "formation_energy_eV_per_atom": -0.244, "structure_is_from": "the Materials Project"}, {"formula": "YZn2", "space_group": "Imma", "share_of_atoms": 0.25, "formation_energy_eV_per_atom": -0.453, "structure_is_by_analogy": true}], "energy_above_that_mixture_meV_per_atom": 6}, "notes_on_the_results": {"notes": ["The relaxed crystal is itself among the listed phases, one from Alexandria.", "No lower state came from starting with parallel or opposed spins."]}, "run_times": {"relaxation_and_ground_state": ["The learned potential PET-MAD, first guess at the structure, which DFT may not use (6 atoms): 14 s on 4 vCPUs (Intel Xeon).", "r²SCAN single point, 8 runs (6 atoms): from 11 s (300 k-points, light settings) to 28 s (864 k-points) on 4 vCPUs (AMD EPYC), summing to 2.7 min.", "r²SCAN single point, 4 runs (12 atoms, 160 k-points, spin-polarised, light settings): 14 to 20 s each on 16 vCPUs (AMD EPYC), summing to 69 s.", "r²SCAN relaxation, 2 runs (6 atoms): 14 s (360 k-points, 6 steps) and 21 s (864 k-points, 5 steps) on 16 vCPUs (AMD EPYC).", "r²SCAN single point with band energies (6 atoms, 486 k-points, bands at 554 k-points): 15 s on 16 vCPUs (AMD EPYC).", "Together these used 44 vCPU-minutes."]}}